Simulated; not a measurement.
{"material": "amorphous SiO₂/largely crystalline HfO₂ with an oxide layer of 75% Ga and 25% C", "family": "dipole layers between amorphous silica and largely crystalline hafnia", "design": {"dopant": "C", "codopant": "Ga", "share": 75}, "added_cations_1e14_per_cm2": {"C": 1.81, "Ga": 5.44}, "method": "Learned potentials made this structure. NEP89 quenched the two films, and PET-MAD relaxed them, and then, with every mass set to 25 u, melted the middle of the stack at 5000 K, held it at 3200 K for 4.5 ps, cooled it to 1400 K in 9 ps and then to 100 K, and relaxed it. r²SCAN at 500 eV (PAW, Γ point, dipole correction) then relaxed it for up to 12 steps, towards 0.12 eV/Å. Atoms tagged 0 stayed where the potentials put them, and those tagged 2 moved as one body. The undoped stacks' and crystalline oxides' values were calculated beforehand in the DFT code, with the same PAW files. A threshold shift is the vacuum step of a blank, which is the same stack with a layer of HfO₂, less this stack's. In trials with C alone, no chain of bonds joined the silica to the hafnia in 12 of 16 cells. The shift of such a cell is that of two separate faces with the oxide between them, and not of a bonded gate stack. About half of the carbon was free CO₂.", "check_against_measurements": "This method missed its check: for six elements, differences between mean shifts were 0.32 V off, where 0.25 was allowed and predicting no change gives 0.44. That supports a large change's direction, and not its size. The other quantities are unchecked. No measured shift was compared for C. No measured shift was compared for Ga.", "limits": "There is no silicon channel, gate metal or fixed charge, and the layer was put at the interface by hand. The potentials have no explicit long-range electrostatics. PET-MAD's energies favour large dipoles more than r²SCAN's do, so it probably exaggerates differences between layers. The slab's free faces can set its gap. The melt's height is fixed by an assumed volume for each oxide, which the added thickness mostly repeats.", "note": "This is one small glass. Its step scatters from glass to glass by 0.6 to 1.2 V, depending on the layer, so only the mean of many is a prediction. A state's shares are as the DFT code divides it among the atoms, and another division would give other shares.", "zero_of_the_shifts": "The blank only adds HfO₂ to HfO₂, which should shift nothing, yet its vacuum step lies 0.26 ± 0.05 V from that of the stack with no layer, for an unknown cause. So the zero of these shifts is unsure by about that much, and those from the blank were mostly more negative than the measured ones.", "threshold_shift_of_all_cells_V": {"mean": 0.051, "standard_error": 0.082, "cells": 126, "mean_from_the_stack_with_no_layer": 0.314}, "r2SCAN": {"vacuum_step_hafnia_less_silica_eV": -1.331, "slab_gap_eV": 3.693, "highest_filled_state_shares": {"O": 0.95, "Si": 0.0, "Hf": 0.05, "C": 0.0, "Ga": 0.0}, "lowest_empty_state_shares": {"O": 0.53, "Si": 0.01, "Hf": 0.08, "C": 0.03, "Ga": 0.35}, "threshold_shift_V": -0.349, "largest_force_left_eV_per_angstrom": 0.075, "dopants": {"C": {"effective_coordination_number": 2.48, "oxygen_bond_angstrom": 1.222, "share_of_its_oxygens_on_Si": 0.2, "share_of_its_oxygens_on_Hf": 0.4}, "Ga": {"effective_coordination_number": 4.06, "oxygen_bond_angstrom": 1.869, "share_of_its_oxygens_on_Si": 0.06, "share_of_its_oxygens_on_Hf": 0.71}}, "Si_O_Si_bridges": 46, "oxygens_on_one_Si": 4, "O_O_bonds": 0}, "structure_from_the_learned_potentials": {"cell_angstrom": [10.5, 10.5, 29.0], "elements": "O O Si O O Si O Si Si O O O Si O O O O O O O O O O Si O O O O O Si Si O Si Si O O O O Si O O O O Si Si O Si Si Si O O Si Si O Si O O O Si O O O Si O Si O O Si O O O Si O O Hf O O O Hf O Hf O O O O O O Hf O O Hf O O O O O Hf O Hf O Hf O Hf O Hf Hf O Hf Hf Hf O Hf O O Hf O O Hf O Hf O Hf O O O O O O O O Hf Hf O Hf O O O O Hf O Hf O O O O O O O C O O O O Ga C Ga Ga O Ga O Ga O O Ga O", "tags": "101110010000011110111100011001100101111000100010100000101101001000011010121221211211122112111121122211222212222121212122112212211112111222211212111111111111111111111", "positions_angstrom": [[6.697, 7.709, 11.316], [4.267, 9.809, 8.7], [2.083, 1.445, 11.398], [0.67, 3.687, 13.06], [0.526, 1.897, 11.202], [1.011, 0.326, 6.653], [6.202, 9.382, 6.78], [7.763, 0.17, 12.061], [4.406, 6.244, 7.122], [1.91, 1.123, 5.552], [3.037, 5.492, 7.512], [6.726, 3.792, 5.092], [10.164, 8.204, 6.54], [1.24, 6.567, 9.726], [8.754, 0.72, 13.213], [2.237, 0.117, 12.316], [8.693, 3.18, 11.59], [7.624, 4.59, 7.51], [2.234, 9.049, 10.278], [6.58, 9.854, 12.834], [2.89, 2.634, 12.124], [2.76, 1.096, 9.974], [8.337, 10.475, 7.77], [10.288, 6.881, 9.082], [7.386, 8.302, 8.819], [2.061, 4.01, 9.28], [8.451, 9.603, 11.013], [5.408, 3.419, 7.374], [9.9, 5.67, 8.076], [2.829, 9.203, 11.787], [5.73, 8.585, 12.296], [10.489, 1.35, 7.358], [3.357, 1.663, 6.078], [1.508, 5.106, 10.323], [8.288, 2.269, 6.439], [0.05, 4.534, 10.708], [2.416, 5.171, 11.651], [5.605, 9.698, 18.25], [7.934, 8.198, 10.35], [9.252, 4.658, 5.588], [2.946, 2.609, 7.359], [0.332, 9.541, 5.927], [4.435, 9.186, 11.533], [2.288, 4.052, 7.688], [7.985, 3.82, 6.12], [8.599, 2.178, 9.074], [7.729, 2.624, 10.375], [4.647, 9.438, 7.159], [2.776, 10.169, 9.209], [0.233, 6.815, 5.905], [1.908, 10.267, 7.877], [6.268, 4.406, 8.363], [8.918, 1.454, 7.677], [4.84, 5.424, 5.756], [2.31, 3.998, 12.78], [10.433, 8.205, 8.155], [2.57, 8.16, 13.012], [6.626, 3.718, 9.81], [7.622, 9.087, 7.434], [9.176, 7.152, 10.246], [4.16, 0.255, 6.306], [5.475, 5.844, 8.33], [10.305, 3.28, 11.686], [4.175, 7.852, 6.912], [10.364, 5.351, 6.544], [8.543, 8.26, 6.381], [1.026, 4.237, 6.687], [3.651, 8.03, 14.242], [3.797, 9.569, 14.949], [4.233, 2.712, 5.162], [7.078, 1.328, 11.11], [5.255, 3.833, 5.777], [8.202, 4.192, 20.083], [6.703, 0.782, 23.847], [6.992, 2.512, 19.781], [6.706, 4.282, 23.857], [1.452, 0.78, 23.848], [8.388, 2.557, 18.223], [2.747, 9.522, 23.479], [3.142, 8.848, 18.721], [7.308, 6.018, 19.867], [9.473, 2.53, 22.088], [5.64, 7.942, 16.492], [0.506, 4.068, 20.146], [5.568, 0.818, 20.286], [9.145, 7.782, 23.9], [6.751, 6.028, 21.896], [1.328, 1.954, 16.378], [5.677, 4.288, 20.033], [6.748, 9.532, 21.89], [3.448, 4.97, 15.868], [0.32, 0.814, 20.179], [4.49, 0.888, 15.996], [5.539, 7.702, 20.122], [6.752, 2.538, 21.894], [7.47, 2.688, 15.168], [9.674, 4.148, 18.606], [1.5, 6.026, 21.896], [2.75, 2.526, 23.482], [6.704, 7.783, 23.849], [6.912, 9.684, 19.853], [8.212, 9.802, 18.192], [7.999, 9.528, 23.474], [4.22, 9.524, 22.088], [0.086, 0.78, 22.374], [8.0, 2.528, 23.478], [2.522, 0.905, 14.952], [8.0, 6.029, 23.481], [2.749, 6.024, 23.483], [0.085, 7.779, 22.375], [3.893, 7.776, 23.906], [4.17, 0.777, 18.623], [3.898, 4.274, 23.908], [7.035, 0.371, 15.835], [5.334, 7.776, 22.378], [0.311, 7.998, 20.131], [4.222, 6.026, 22.095], [9.531, 0.859, 18.514], [1.452, 7.776, 23.851], [0.089, 4.279, 22.378], [3.49, 2.922, 18.99], [1.567, 9.554, 19.736], [9.144, 0.776, 23.899], [9.471, 9.53, 22.082], [0.125, 6.734, 14.666], [3.892, 0.771, 23.901], [1.502, 2.536, 21.894], [8.152, 0.831, 20.099], [9.089, 6.075, 18.672], [2.888, 0.667, 20.173], [4.638, 7.622, 18.308], [5.339, 4.278, 22.382], [9.724, 4.373, 16.56], [1.749, 2.433, 19.833], [8.282, 7.921, 16.666], [4.225, 2.529, 22.094], [1.498, 9.527, 21.892], [9.148, 4.277, 23.902], [5.334, 0.776, 22.376], [6.378, 6.01, 18.1], [9.49, 8.057, 18.498], [1.455, 4.279, 23.856], [1.99, 3.804, 16.34], [9.472, 6.029, 22.092], [0.25, 9.682, 18.171], [3.217, 6.952, 15.324], [3.755, 5.803, 17.885], [9.957, 1.142, 16.122], [3.59, 0.315, 15.272], [0.556, 7.121, 16.909], [8.062, 7.967, 19.948], [5.016, 3.834, 16.521], [7.214, 5.541, 15.058], [4.678, 4.241, 18.439], [0.326, 6.919, 15.779], [6.93, 9.334, 16.762], [6.982, 6.633, 16.426], [3.223, 4.414, 14.0], [6.025, 2.12, 16.255], [5.119, 7.767, 13.572], [8.516, 1.081, 14.97], [5.829, 2.013, 18.103], [2.406, 0.911, 17.62], [8.296, 4.25, 15.565], [0.456, 2.449, 18.204]]}, "structure_after_r2SCAN": {"cell_angstrom": [10.5, 10.5, 29.0], "elements": "O O Si O O Si O Si Si O O O Si O O O O O O O O O O Si O O O O O Si Si O Si Si O O O O Si O O O O Si Si O Si Si Si O O Si Si O Si O O O Si O O O Si O Si O O Si O O O Si O O Hf O O O Hf O Hf O O O O O O Hf O O Hf O O O O O Hf O Hf O Hf O Hf O Hf Hf O Hf Hf Hf O Hf O O Hf O O Hf O Hf O Hf O O O O O O O O Hf Hf O Hf O O O O Hf O Hf O O O O O O O C O O O O Ga C Ga Ga O Ga O Ga O O Ga O", "tags": "101110010000011110111100011001100101111000100010100000101101001000011010121221211211122112111121122211222212222121212122112212211112111222211212111111111111111111111", "positions_angstrom": [[6.648, 7.675, 11.294], [4.267, 9.809, 8.7], [2.006, 1.369, 11.388], [0.621, 3.628, 13.034], [0.457, 1.843, 11.181], [1.011, 0.326, 6.653], [6.202, 9.382, 6.78], [7.684, 0.132, 12.04], [4.406, 6.244, 7.122], [1.91, 1.123, 5.552], [3.037, 5.492, 7.512], [6.726, 3.792, 5.092], [10.164, 8.204, 6.54], [1.219, 6.542, 9.75], [8.627, 0.691, 13.226], [2.122, 0.022, 12.281], [8.646, 3.147, 11.591], [7.624, 4.59, 7.51], [2.207, 8.992, 10.225], [6.496, 9.809, 12.798], [2.824, 2.535, 12.132], [2.724, 1.05, 9.982], [8.337, 10.475, 7.77], [10.288, 6.881, 9.082], [7.386, 8.302, 8.819], [2.045, 3.997, 9.272], [8.412, 9.568, 11.025], [5.408, 3.419, 7.374], [9.9, 5.67, 8.076], [2.757, 9.126, 11.752], [5.657, 8.527, 12.278], [10.489, 1.35, 7.358], [3.357, 1.663, 6.078], [1.471, 5.068, 10.324], [8.288, 2.269, 6.439], [0.012, 4.483, 10.683], [2.379, 5.096, 11.65], [5.296, 9.553, 18.206], [7.905, 8.169, 10.352], [9.252, 4.658, 5.588], [2.946, 2.609, 7.359], [0.332, 9.541, 5.927], [4.366, 9.148, 11.526], [2.288, 4.052, 7.688], [7.985, 3.82, 6.12], [8.599, 2.178, 9.074], [7.698, 2.598, 10.364], [4.647, 9.438, 7.159], [2.77, 10.139, 9.203], [0.233, 6.815, 5.905], [1.908, 10.267, 7.877], [6.268, 4.406, 8.363], [8.918, 1.454, 7.677], [4.84, 5.424, 5.756], [2.261, 3.913, 12.764], [10.433, 8.205, 8.155], [2.488, 8.056, 12.944], [6.612, 3.706, 9.803], [7.622, 9.087, 7.434], [9.162, 7.139, 10.238], [4.16, 0.255, 6.306], [5.475, 5.844, 8.33], [10.257, 3.236, 11.667], [4.175, 7.852, 6.912], [10.364, 5.351, 6.544], [8.543, 8.26, 6.381], [1.026, 4.237, 6.687], [3.542, 7.902, 14.193], [3.68, 9.439, 14.922], [4.233, 2.712, 5.162], [7.036, 1.291, 11.068], [5.255, 3.833, 5.777], [7.918, 4.06, 20.042], [6.412, 0.64, 23.798], [6.718, 2.377, 19.744], [6.415, 4.139, 23.808], [1.16, 0.638, 23.798], [8.11, 2.426, 18.188], [2.456, 9.38, 23.429], [2.829, 8.655, 18.694], [7.022, 5.884, 19.823], [9.182, 2.387, 22.038], [5.348, 7.79, 16.463], [0.222, 3.924, 20.1], [5.28, 0.68, 20.24], [8.853, 7.639, 23.85], [6.46, 5.886, 21.846], [1.04, 1.777, 16.349], [5.383, 4.144, 20.003], [6.457, 9.389, 21.84], [3.199, 4.828, 15.854], [0.035, 0.683, 20.122], [4.16, 0.808, 16.008], [5.247, 7.55, 20.07], [6.461, 2.396, 21.844], [7.2, 2.555, 15.161], [9.392, 4.014, 18.567], [1.208, 5.884, 21.846], [2.459, 2.383, 23.432], [6.412, 7.641, 23.799], [6.618, 9.553, 19.804], [7.905, 9.678, 18.135], [7.708, 9.386, 23.424], [3.928, 9.382, 22.038], [-0.206, 0.637, 22.324], [7.709, 2.385, 23.428], [2.21, 0.625, 14.966], [7.709, 5.886, 23.431], [2.457, 5.881, 23.433], [-0.206, 7.636, 22.325], [3.602, 7.633, 23.856], [3.883, 0.664, 18.585], [3.607, 4.132, 23.858], [6.734, 0.227, 15.784], [5.043, 7.634, 22.328], [0.018, 7.864, 20.08], [3.931, 5.884, 22.045], [9.243, 0.719, 18.459], [1.16, 7.633, 23.801], [-0.203, 4.137, 22.328], [3.207, 2.776, 18.928], [1.275, 9.42, 19.68], [8.853, 0.634, 23.849], [9.18, 9.388, 22.033], [-0.218, 6.518, 14.592], [3.601, 0.628, 23.851], [1.211, 2.393, 21.845], [7.866, 0.688, 20.053], [8.797, 5.935, 18.617], [2.609, 0.526, 20.14], [4.334, 7.471, 18.272], [5.048, 4.136, 22.332], [9.451, 4.226, 16.51], [1.462, 2.284, 19.793], [7.983, 7.776, 16.626], [3.933, 2.386, 22.045], [1.207, 9.384, 21.842], [8.856, 4.135, 23.852], [5.042, 0.634, 22.326], [6.082, 5.838, 18.058], [9.198, 7.914, 18.448], [1.164, 4.136, 23.806], [1.747, 3.598, 16.2], [9.181, 5.886, 22.042], [-0.049, 9.533, 18.121], [3.053, 6.813, 15.24], [3.447, 5.651, 17.863], [9.654, 0.987, 16.138], [3.33, 0.143, 15.268], [0.262, 6.98, 16.818], [7.768, 7.835, 19.887], [4.758, 3.699, 16.499], [6.929, 5.41, 15.008], [4.404, 4.106, 18.41], [-0.005, 6.736, 15.701], [6.628, 9.19, 16.723], [6.688, 6.486, 16.391], [3.182, 4.303, 13.978], [5.743, 1.989, 16.224], [5.033, 7.691, 13.538], [8.23, 0.954, 14.97], [5.564, 1.875, 18.07], [2.085, 0.736, 17.629], [8.02, 4.132, 15.514], [0.185, 2.326, 18.152]]}, "run_times": ["melt and quench of 2 cells with the learned potential PET-MAD, 64 runs (165 atoms): 2,053 to 5,381 s each on 4 vCPUs (AMD EPYC, Intel Xeon).", "r²SCAN relaxation, 126 runs (165 atoms): 139 to 1,157 s each on 16 vCPUs (AMD EPYC, Intel Xeon).", "HSE06 single point, 4 runs (165 atoms): 400 to 751 s each on 16 vCPUs (AMD EPYC, Intel Xeon)."]}